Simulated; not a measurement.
{"formula": "TmMn6Ga2Sn4", "space_group": "P6/mmm", "property": "magnetic ground state among collinear orders", "method": {"name": "r²SCAN", "program": "our DFT code", "known_error": "On metals of V to Ni other than oxides and halides in our tests, it told rightly whether a magnet has a net moment or is an antiferromagnet in 82 of 96, made strong magnets' net moments 14% too large on average, and gave moments to 13 of 22 that have no magnetic order. Its competing phases and elements may have used one too. Put on one zero, their energies agreed within 0.13 meV per atom in nine of ten, but about one magnetic run in fifty ended in another state."}, "notes": ["The moments are spins alone, and a site's is that within a sphere whose radius is about 0.4 of its atom's shortest bond.", "A label such as Sn1 counts that element's sites, in the structure's order.", "Tm is calculated as trivalent, with its 4f electrons held in the core, so their moment and levels are left out. Its PAW file is pslibrary's, regenerated with an added f projector that was set by agreement with VASP.", "r²SCAN puts grey tin, the reference for Sn, about 0.1 eV per atom too far below white tin, the metal (against the real difference in Mehl et al., arXiv:2010.07168). So a metal's formation energy can be about 0.1 eV too high for each Sn atom, as our fit to measured intermetallics also finds, with a wide scatter. That changes its energy above the hull only where elemental Sn is a competing phase.", "r²SCAN can give a metal moments that are too large, or that the real one lacks, and can choose the wrong order.", "r²SCAN's large moments on Mn made several metals' volumes over 5% too large in our tests."], "caution": "Some of these results are doubtful; see the notes after them.", "values": {"magnetic_order_without_4f_moments": "antiferromagnetic", "kind_of_order_is_decided_in_this_method": true, "net_moment_without_4f_moments_μB_per_formula_unit": 0.0, "site_moments_without_4f_moments_μB": {"Tm": [0.04, -0.04], "Mn": [3.55, -3.55, 3.5, -3.5], "Ga": [0.13, -0.13, 0.06, -0.06], "Sn1": [0.1, -0.1, 0.06, -0.06], "Sn2": [0.05, -0.05]}, "list_of_orders": [{"order": "parallel spins", "energy_meV_per_magnetic_atom": 0}, {"order": "the ground state's order (spins opposed in 1/3 of the Mn–Mn pairs at 2.78 Å, none at 4.10 Å, none at 4.80 Å and 2/3 at 4.82 Å)", "energy_meV_per_magnetic_atom": 2.3}, {"order": "spins opposed in 1/3 of the Mn–Mn pairs at 2.78 Å, none at 4.10 Å, all at 4.80 Å and 2/3 at 4.82 Å", "energy_meV_per_magnetic_atom": 7.9}, {"order": "spins opposed in 1/3 of the Mn–Mn pairs at 2.78 Å, 2/3 at 4.10 Å, 1/3 at 4.80 Å and 2/3 at 4.82 Å", "energy_meV_per_magnetic_atom": 17.8}]}, "structure": {"cell": {"a": 5.526, "c": 8.846}, "sites": [["Tm", "1a", 0, 0, 0], ["Mn", "6i", 0.5, 0, 0.2324], ["Ga", "2c", "1/3", "2/3", 0], ["Sn", "2d", "1/3", "2/3", 0.5], ["Sn", "2e", 0, 0, 0.3356]], "relaxed_in": "r²SCAN", "starting_structure": "a calculated one from the Materials Project"}, "ground_state": {"method": "r²SCAN", "program": "our DFT code", "energy_above_hull_meV_per_atom": 7}, "notes_on_the_results": {"notes": ["By their coarse meshes of k-points, the list's energies can be several meV off.", "Spins are opposed in 1/3 of the Mn–Mn pairs at 2.76 Å. The spins form (100) layers 2.4 Å apart, two up and two down.", "This is the lowest state found from 15 collinear starts. The list's distances and energies, per Mn, are from rougher runs with fewer k-points, on the structure relaxed from parallel spins. With the two compared states relaxed and with the full k-points, this state lies 4.3 meV per Mn below parallel spins. The list leaves out further states, from +25 up.", "In its magnetic order, a distortion strains the crystal by up to 0.9% and shifts atoms by up to 0.05 Å, which is averaged out in the structure that is given.", "A further run with spin–orbit coupling gave no result, since in it the electrons did not reach self-consistency."]}}